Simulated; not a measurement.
{"formula": "Li2WBr6", "space_group": "R-3", "property": "effective masses", "method": {"name": "r²SCAN+U+rVV10 without spin–orbit coupling or phonons, as the bare bands' conductivity masses, averaged over each edge's carriers at 300 K", "program": "The DFT code and BoltzTraP2 26.3.1", "known_error": "We have no test on magnets, whose masses depend strongly on the functional and the U."}, "notes": ["A carrier's mass is the harmonic mean over directions.", "The distance to the next band is the least at one k-point, among the states within 0.1 eV of the edge.", "A density-of-states mass is that of one band with both spins which would hold as many carriers.", "Spin–orbit coupling on its heavy atoms can change the masses markedly.", "The moments are held in their order, which a real crystal may have lost at 300 K. Another order, even of nearly the same energy, can halve or double a heavy mass.", "These masses can depend strongly on the U, and with the same U two codes differed by a quarter in one of our tests. Real carriers in such a crystal may hop as small polarons, which are left out.", "Coordinates of k are in the reciprocal axes of the conventional cell.", "The remaining notes are on the crystal's structure and ground state.", "The magnetic orders were compared without spin–orbit coupling, which is strong on W, and can change which is lowest.", "r²SCAN+U+rVV10 can choose the wrong magnetic order, or give one to a crystal that really has none."], "caution": "The crystal's structure or ground state is in some doubt; see the notes after the results.", "structure": {"cell": {"a": 6.597, "c": 18.393}, "sites": [["Li", "6c", 0, 0, 0.3323], ["W", "3a", 0, 0, 0], ["Br", "18f", 0.0027, 0.3183, 0.0804]], "relaxed_in": "r²SCAN+U+rVV10 (U = 3 eV on W)", "starting_structure": "a calculated one, made by putting other elements into a structure from the Materials Project or the Crystallography Open Database and relaxing it with the learned potential PET-OMat"}, "values": {"electron_mass_mₑ": 1.8, "electron_masses_by_direction_mₑ": {"in the ab plane": 1.9, "along c": 1.6}, "electron_density_of_states_mass_mₑ": 0.99, "effective_density_of_conduction_states_at_300_K_per_cm3": 2.5e+19, "conduction_bottom_at": "Γ", "distance_to_the_next_conduction_band_of_its_spin_eV": 2.58, "distance_to_the_conduction_bottom_of_the_other_spin_eV": 1.18, "hole_mass_mₑ": 2.1, "hole_masses_by_direction_mₑ": {"in the ab plane": 1.7, "along c": 3.4}, "hole_density_of_states_mass_mₑ": 3.8, "effective_density_of_valence_states_at_300_K_per_cm3": 1.8e+20, "valence_top_at": "near k = (0.01, 0.52, 0.07)", "distance_to_the_next_valence_band_of_its_spin_eV": 0.3, "distance_to_the_valence_top_of_the_other_spin_eV": 0.57}, "ground_state": {"method": "r²SCAN+U+rVV10", "program": "dft", "energy_above_hull_meV_per_atom": 0, "magnetic_order": "ferromagnetic", "kind_of_order_is_decided_in_this_method": false}, "notes_on_the_results": {"notes": ["The remaining notes are on the crystal's structure and ground state.", "The magnetic order is undecided, since the lowest states are too close to rank with confidence.", "The gap depends on the order: in r²SCAN+U+rVV10 and on the same k-points, another state, with opposed spins and no net moment, has a gap that is 0.26 eV wider.", "The gap in r²SCAN+U+rVV10 may be too narrow, but a U on Mo or W can also open a gap in a crystal that is really a metal."]}, "run_times": {"this_property": ["r²SCAN+U+rVV10 single point with band energies, 6 runs (9 atoms, 200 k-points, spin-polarised): from 9 s (bands at 1 k-point) to 37 s (bands at 320 k-points) on 16 vCPUs (Intel Xeon), summing to 2.4 min.", "BoltzTraP2, band interpolation and Boltzmann transport (9 atoms, 3 bands, 562 irreducible k-points): 5 s on 4 vCPUs (AMD EPYC).", "Together these used 38 vCPU-minutes."]}}